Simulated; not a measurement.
{"formula": "Li4TiF7", "space_group": "Imm2", "property": "relaxed structure and formation energy", "method": {"name": "r²SCAN+U (U = 1.4 eV on Ti)", "program": "dft", "known_error": "On oxides and halides with a U in our tests, it missed measured formation enthalpies by 0.03 eV per atom and volumes by 1% on average. Its competing phases and elements may have used any of our builds. Put on one zero, their energies agreed within 0.13 meV per atom in nine of ten, but about one magnetic run in fifty ended in another state."}, "notes": ["A learned potential took the relaxation's first steps, and DFT finished it. No distortion of lower symmetry was looked for, except any that an order of spins or orbitals brings, so the crystal may be unstable against one.", "The hull is built from a list of measured and predicted phases of these elements, in the same method. Most of those were relaxed by a learned potential and then loosely by DFT, which in a few left the potential's cell as it was.", "The energies of the metals with a U, and of O₂, F₂ and Cl₂, each have a shift that is fitted to measured formation enthalpies.", "In our tests on fluorides of Cr and Co, the method favoured the metal's higher valence by about 0.2 eV per metal atom, which bears on the energy above the hull.", "A label such as Li1 counts that element's sites, in the structure's order.", "The formation energy is relative to bcc Li, Ti's fitted energy and F₂'s fitted energy.", "Our list of phases has no other structure of this formula, so none was compared.", "In our tests on five chlorides and bromides, the gap in r²SCAN with a U was up to 1.5 eV too narrow. We have tested no fluoride, whose gap may be several eV too narrow.", "r²SCAN+U can choose the wrong magnetic order, or give one to a crystal that really has none.", "A U can give moments to a compound with one d electron that really has none, as it does the metal SrVO₃, and VO₂, whose ions really pair.", "With a U, an order of the d orbitals can distort a crystal far more than it really does."], "caution": "Some of these results are doubtful; see the notes after them.", "values": {"formation_energy_eV_per_atom": -3.33, "energy_above_hull_meV_per_atom": 27, "band_gap_eV": 2.01, "gap_is_direct": true, "least_direct_gap_eV": 2.01, "density_g_per_cm3": 2.39, "volume_Å3_per_atom": 12.06, "magnetic_order": "ferromagnetic", "kind_of_order_is_decided_in_this_method": false, "net_moment_μB_per_formula_unit": 1.0, "dimensions_of_bonding": 3, "is_polar": true, "nearest_neighbours_Å": {"Li–F": 1.79, "Ti–F": 1.99}, "neighbours": {"Li1 and Li2": "4 F at 1.79 to 1.87 Å [LiF₄ tetrahedron]", "Ti": "6 F (4 at 1.99 and 2 at 2.02 Å) [TiF₆ octahedron]", "F1, F2 and F4": "2 Li at 1.84 to 1.87 Å and 1 Ti at 1.99 to 2.02 Å", "F3": "4 Li at 1.79 Å"}, "shortest_distances_of_other_pairs_Å": {"Li–Li": 2.89, "Li–Ti": 3.44}, "lowest_mixture_of_other_formulas": [{"formula": "LiF", "space_group": "Fm-3m", "share_of_atoms": 0.5, "formation_energy_eV_per_atom": -3.182, "structure_is_from": "the Materials Project"}, {"formula": "LiTiF4", "space_group": "Cmmm", "share_of_atoms": 0.5, "formation_energy_eV_per_atom": -3.531, "structure_is_by_analogy": true}], "energy_above_that_mixture_meV_per_atom": 27}, "structure": {"cell": {"a": 5.836, "b": 5.923, "c": 8.374}, "sites": [["Li", "4c", 0.2524, 0, 0], ["Li", "4d", 0, 0.2493, 0.2532], ["Ti", "2a", 0, 0, 0.6275], ["F", "2a", 0, 0, 0.3859], ["F", "2a", 0, 0, 0.8686], ["F", "2b", 0, 0.5, 0.3736], ["F", "8e", 0.2354, 0.2419, 0.627]], "relaxed_in": "r²SCAN+U (U = 1.4 eV on Ti)", "before_relaxation": {"source": "a calculated one, made by putting other elements into a structure from the Materials Project or the Crystallography Open Database and relaxing it with the learned potential PET-OMat", "space_group": "F-43m", "cell": {"a": 8.435}, "sites": [["Li", "16e", 0.3738, 0.3738, 0.3738], ["Ti", "4a", 0, 0, 0], ["F", "4c", 0.25, 0.25, 0.25], ["F", "24f", 0.2386, 0, 0]]}}, "notes_on_the_results": {"notes": ["The lowest orders that were compared lie within 1 meV per magnetic atom of each other, so in this method the crystal would order only below about 10 K, if at all, unless other pairs of spins couple more strongly.", "The crystal's relaxation began in space group F-43m with 12 atoms in the primitive cell, and didn't keep that symmetry.", "Through its 4 F, each Li shares corners with 6 Li (Li–F–Li 106 to 112°) and 3 Ti. Through its 6 F, Ti shares corners with 12 Li.", "The magnetic order is undecided, since the lowest states are too close to rank with confidence.", "The gap depends on the order: in r²SCAN+U and on the same k-points, another state, with opposed spins and no net moment, has a gap that is 0.06 eV wider.", "Occupations of the d shells' natural orbitals, out of 1 for each spin, with U = 1.4 eV on Ti: Ti, majority 0.99, 0.18, 0.17, 0.09 × 2 and minority 0.17, 0.16, 0.08 × 2, 0.07.", "The electrons with a U may settle in several states, and this is the lowest that a search found in this cell. The orbitals with a U have less symmetry than the starting structure, and the atoms were free to follow.", "The band gap is direct, at the zone-boundary point k = (0, 0, 1). Both edges of the gap belong to the majority spin. Here k is in the reciprocal axes of the conventional cell."]}, "run_times": {"relaxation_and_ground_state": ["r²SCAN+U single point (12 atoms, 4×4×4 k-mesh, spin-polarised): 19 s on 4 vCPUs (Intel Xeon).", "r²SCAN+U search for the lowest filling of the orbitals, 3 runs (12 atoms, 16 k-points, spin-polarised, light settings): 11 to 99 s each on 4 vCPUs (Intel Xeon), summing to 3.0 min.", "r²SCAN+U single point, 14 runs: from 11 s (12 atoms, 4×4×4 k-mesh, spin-polarised) to 35 s (24 atoms, 32 k-points, spin-polarised, light settings) on 4 vCPUs (Intel Xeon), summing to 4.7 min.", "r²SCAN+U relaxation (12 atoms, 4×4×4 k-mesh, spin-polarised, 6 steps): 29 s on 4 vCPUs (Intel Xeon).", "r²SCAN+U relaxation, 5 runs (spin-polarised): from 11 s (12 atoms, 4×4×4 k-mesh, 5 steps) to 30 s (24 atoms, 160 k-points, 2 steps) on 16 vCPUs (Intel Xeon), summing to 92 s.", "r²SCAN+U single point with band energies, 3 runs (12 atoms, 320 k-points, spin-polarised): from 15 s (bands at 11 k-points) to 22 s (bands at 92 k-points) on 16 vCPUs (Intel Xeon), summing to 56 s.", "Together these used 73 vCPU-minutes."]}}